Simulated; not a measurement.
{"film": "amorphous Ta₃N₅", "guest": "Nb", "method": "Plane-wave PAW DFT in our DFT code, at Γ, in fixed periodic cells with one added atom of the guest. Many starts were proposed by a learned potential, and r²SCAN found every structure here, with a cutoff of 330 eV, coarse grids and a held total spin. Energies are single points at those structures, with a free spin and the program's search for lower electronic states, in r²SCAN, r²SCAN+rVV10 and PBEsol at 570 eV, and in HSE06 and DD-PBE0 at 510 eV. (The cutoffs are smooth, and the program's warnings quote their upper ends, 10% higher.) Another method may prefer another site, spin or path than r²SCAN's. DD-PBE0 is PBE0 with 1/ε∞ of exact exchange, here 0.11. A full shell with a wide gap was tested for a magnetic state only in r²SCAN. There is no spin–orbit coupling, and no thermal or zero-point term. A cell's highest filled and lowest empty Kohn–Sham levels are given where they lie at the guest, shifted for its images, which can put them outside the gap.", "cells": "The film is modelled by 5 periodic cells, with no surface, which were chosen from 8 for a low energy and a wide gap. They were quenched from the melt, with springs to keep hot anions from pairing: 3 by the learned potential NEP89, under 1 GPa, at a median of about 40 K/ps and 2 by the learned potential PET-MAD-S 1.6 at a median of about 300 K/ps. The learned potential PET-MAD-S 1.6 then annealed each briefly and kept whichever of 230 or more local disturbances lowered it, and r²SCAN+rVV10 relaxed it to zero stress. This record uses 2 of them.", "check_against_measurements": "We found no measured energy of solution or charge level to check these against. Ten ions' bonds in silica, two silicate glasses and As₂Se₃ were a mean of 3.7% from those in X-ray absorption, and mostly too long, which missed our mark of 3%. The measured ions have compensating charges nearby, which these lack, and six are in a glass of another composition.", "known_errors": "Cells scatter by a median 0.14 eV, and in 10 trials another seed's first search moved the stablest energy by a mean of 0.15 eV (each about 6% of a typical one), and at worst by 0.65 eV. In cells four times as large, 9 energies at charge +1 moved by a mean of 0.02 eV (about 1%), 16 at +2 by 0.10 eV (2%), and 10 at higher charges by 0.25 eV (5%), and at worst by 0.53 eV. About a tenth of charged sites have a potential that is centred away from the guest, and can be further off. VASP's r²SCAN, at the same structures, differed from 21 energies of solution by a mean of 0.04 eV (1.5%). A search twice as hard found a site over 0.1 eV lower for 16 of 81 charges, and ended that much higher for 3. Real films have rarer and deeper sites, and other defects, than a few small cells do, and their density may differ.", "film_alone": {"atoms_in_a_cell": {"N": 70, "Ta": 42}, "density_g_per_cm3": 10.28, "r²SCAN_permittivity_at_Γ_as_a_median_of_three_cells": {"static": 42.15, "optical": 8.98}, "gap_at_Γ_eV": {"r²SCAN": 1.71, "r²SCAN+rVV10": 1.7, "PBEsol": 1.41, "HSE06": 2.33, "DD-PBE0": 2.14}}, "definitions": "An energy of solution is that of moving one atom from its own crystal (bcc Nb, relaxed in each semilocal method on a dense mesh), or from the vacuum, to the lowest site found in a cell. Any electrons go to or from the middle of that method's gap. A real contact sets another Fermi level, and each eV higher adds the charge × 1 eV, so a negative energy needn't mean that the metal dissolves. A charge is the whole cell's, and needn't be the guest's oxidation state. Its images are corrected by Kumagai and Oba's scheme. Charges from 0 to +5 were tried. A learned potential relaxed over 100 starts in a cell, in its voids and its bonds, and at each charge r²SCAN relaxed the lowest few and some others. The guest replaces no atom, so a slow reaction with the film could end lower. A charge has values only if r²SCAN leaves no loose electron, hole or spin in the film in at least half of the cells, though the film's own bonds may take up or give a pair of electrons. A level under 0 or over the gap lies in a band. Two of the film's atoms count as bonded up to 0.33 Å over their covalent radii's sum, unless both are Si, Ge, B or P and they share two or more N, O or C neighbours. A bond is listed as broken or made only if their distance also changes by over 0.5 Å, and a metal's contacts with metals, Si or Ge aren't listed.", "references'_moments_μB": {"the_free_atom": 5.0}, "methods_agree_on": {"the_sign_from_its_crystal": true, "the_sign_from_the_free_atom": true}, "doubts": ["Some of these results are doubtful; see the notes after them."], "notes_on_the_results": {"doubts": ["At charge +1 in cell 2, in r²SCAN, r²SCAN+rVV10, PBEsol, HSE06 and DD-PBE0, an electron lies in the film, away from the guest.", "At charge +1 in cell 2, the program questions the state or energy in HSE06 and DD-PBE0 (gap_may_close).", "At charge +1 in cell 2, the program questions the state or energy in DD-PBE0 (unconfirmed_nonmagnetic_state).", "At charge +2 in cell 2, in r²SCAN, r²SCAN+rVV10, PBEsol, HSE06 and DD-PBE0, an electron lies in the film, away from the guest.", "At charge +2 in cell 2, the program questions the state or energy in HSE06 and DD-PBE0 (gap_may_close).", "At charge +3 in cell 2, in r²SCAN, r²SCAN+rVV10, PBEsol, HSE06 and DD-PBE0, an electron lies in the film, away from the guest.", "At charge +3 in cell 2, the program questions the state or energy in HSE06 and DD-PBE0 (gap_may_close).", "At charge +4 in cell 2, in r²SCAN, r²SCAN+rVV10, PBEsol, HSE06 and DD-PBE0, an electron lies in the film, away from the guest.", "At charge +4 in cell 2, the program questions the state or energy in HSE06 and DD-PBE0 (gap_may_close)."]}, "run_times": ["the guest's starting places, by geometry alone, 2 runs: 9 to 11 s each on 4 vCPUs (AMD EPYC 9755).", "relaxations with a learned potential, and not DFT, 24 runs (113 atoms): 4 to 25 s each on one shared H100.", "relaxations at each charge, in r²SCAN at the searches' cutoff, in our DFT code, 2 runs (113 atoms): 96 to 229 s each on one H100.", "single points in r²SCAN, then r²SCAN+rVV10, then PBEsol, with the search for lower states, in our DFT code, 12 runs (112 to 113 atoms): 168 to 985 s each on 8 vCPUs (AMD EPYC, AMD EPYC 9755).", "single points in HSE06, then DD-PBE0, with the search for lower states, in our DFT code, 2 runs (112 atoms): 21 to 22 s each on one H200.", "single points in HSE06, then DD-PBE0, with the search for lower states, in our DFT code, 10 runs (113 atoms): 21 to 92 s each on one H100.", "relaxations of the film with the guest taken out, in r²SCAN at the searches' cutoff, in our DFT code, 2 runs (112 atoms): 809 to 877 s each on 4 vCPUs (AMD EPYC 9755).", "relaxations at each charge, in r²SCAN at the searches' cutoff, in our DFT code (113 atoms): 1,707 s on 4 vCPUs (AMD EPYC 9755).", "single points in r²SCAN, with the search for lower states, in our DFT code (112 atoms): 597 s on 8 vCPUs (AMD EPYC 9755).", "the free atom in r²SCAN, in our DFT code (1 atoms): 62 s on 8 vCPUs (AMD EPYC).", "the free atom in r²SCAN+rVV10, in our DFT code (1 atoms): 88 s on 8 vCPUs (AMD EPYC).", "the free atom in PBEsol, in our DFT code (1 atoms): 135 s on 8 vCPUs (AMD EPYC).", "the free atom in HSE06, in our DFT code (1 atoms): 79 s on 8 vCPUs (AMD EPYC).", "the free atom in DD-PBE0, in our DFT code (1 atoms): 146 s on 8 vCPUs (AMD EPYC 9755).", "the guest's own crystal, relaxed in r²SCAN, in our DFT code (1 atoms): 11 s on 8 vCPUs (AMD EPYC).", "the guest's own crystal, relaxed in r²SCAN+rVV10, in our DFT code (1 atoms): 13 s on 8 vCPUs (AMD EPYC).", "the guest's own crystal, relaxed in PBEsol, in our DFT code (1 atoms): 10 s on 8 vCPUs (AMD EPYC)."]}